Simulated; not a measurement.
{"formula": "Cr2Pd9Bi", "space_group": "P4/mmm", "property": "magnetic ground state among collinear orders", "method": {"name": "r²SCAN", "program": "dft", "known_error": "On metals of V to Ni other than oxides and halides in our tests, it told rightly whether a magnet has a net moment or is an antiferromagnet in 82 of 96, made strong magnets' net moments 14% too large on average, and gave moments to 13 of 22 that have no magnetic order. Its competing phases and elements may have used any of our builds. Put on one zero, their energies agreed within 0.13 meV per atom in nine of ten, but about one magnetic run in fifty ended in another state."}, "notes": ["The moments are spins alone, and a site's is that within a sphere whose radius is about 0.4 of its atom's shortest bond.", "The values with spin–orbit coupling rest on a further run, with no atom moved and the spins started along c. All the others leave it out.", "r²SCAN puts the magnetic metals Cr, Fe and Co too low in energy beside many of their compounds, so one that has been made can seem unstable, most of all where that element is among its competing phases.", "Plain r²SCAN's moments in the antiferromagnetic metals that we tested were about right where the measured ones are large, but 1 to 2 μB too high where those are about 2 μB or less. Plain r²SCAN also gives moments, small or large, to many metals that have no magnetic order."], "caution": "Some of these results are doubtful; see the notes after them.", "structure": {"cell": {"a": 3.977, "c": 11.801}, "sites": [["Cr", "2g", 0, 0, 0.3429], ["Pd", "1c", 0.5, 0.5, 0], ["Pd", "2e", 0, 0.5, 0.5], ["Pd", "2h", 0.5, 0.5, 0.3386], ["Pd", "4i", 0, 0.5, 0.1786], ["Bi", "1a", 0, 0, 0]], "relaxed_in": "r²SCAN", "starting_structure": "a calculated one from the Alexandria database"}, "values": {"magnetic_order": "antiferromagnetic", "kind_of_order_is_decided_in_this_method": true, "net_moment_μB_per_formula_unit": 0.0, "site_moments_μB": {"Cr": [3.43, -3.43]}, "with_spin_orbit": {"sizes_of_spin_moments_μB": {"Cr": 3.42}}, "without_it_on_the_same_k_points": {"sizes_of_spin_moments_μB": {"Cr": 3.42}}, "list_of_orders": [{"order": "the ground state's order (spins opposed in all of the Cr–Cr pairs at 3.71 Å, all at 3.98 Å and none at 8.09 Å)", "energy_meV_per_magnetic_atom": -79}, {"order": "spins opposed in all of the Cr–Cr pairs at 3.71 Å, all at 3.98 Å and all at 8.09 Å", "energy_meV_per_magnetic_atom": -77}, {"order": "parallel spins", "energy_meV_per_magnetic_atom": 0}, {"order": "spins opposed in none of the Cr–Cr pairs at 3.71 Å, none at 3.98 Å and all at 8.09 Å", "energy_meV_per_magnetic_atom": 10.5}]}, "ground_state": {"method": "r²SCAN", "program": "dft", "energy_above_hull_meV_per_atom": 10}, "notes_on_the_results": {"notes": ["By their coarse meshes of k-points, the list's energies can be several meV off.", "Spins are opposed in all of the Cr–Cr pairs at 3.71 Å and in all at 3.98 Å.", "This is the lowest state found from 12 collinear starts. The list's distances and energies, per Cr, are from rougher runs with fewer k-points, on the structure relaxed from parallel spins. With the full k-points, and relaxed only where that promised a gain, this state lies 84 meV per Cr below parallel spins. Relaxing this order promised next to no gain, so its structure is the one to which the parallel start relaxed. The list leaves out further states, from +22 up."]}}